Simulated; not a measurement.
{"formula": "BaS3", "space_group": "P-42_1m", "property": "infrared spectrum", "method": {"name": "r²SCAN+rVV10, from the harmonic vibrations at Γ and the Born charges, with the response to a field in r²SCAN", "program": "dft", "known_error": "In our tests of r²SCAN on 200 measured infrared and Raman lines of 41 crystals, half of the frequencies were within 1.6% and nine in ten within 7%, soft ones worst, but no intensity was compared with a measurement."}, "notes": ["By symmetry, the optical modes are 3A1 + 2B1, seen in Raman spectra alone; 3B2 + 6E, seen in both Raman and infrared spectra; and A2, seen in neither.", "The lines are at their harmonic, transverse frequencies. Stability away from Γ wasn't calculated. Only some are described one by one, mostly the strongest. Intensities are areas, averaged over directions and for a mole of the formula as it's written. A relative one has the largest as 100, and is null where symmetry forbids the line. Brackets give the direction of the field that is absorbed. Only the main shares of the kinetic energy are given. A line with no motion named may still stretch bonds.", "The remaining notes are on the crystal's structure and ground state.", "The gap in r²SCAN+rVV10 is typically 20 to 30% too narrow, by our tests."], "caution": "Some of these results are doubtful; see the notes after them.", "values": {"infrared_active_lines": 9, "strongest_line_cm-1": 100, "its_intensity_km_per_mol": 143, "total_intensity_km_per_mol": 694, "highest_polar_longitudinal_frequency_cm-1": 473, "lines": [{"frequency_cm-1": 76, "symmetry": "B1", "relative_intensity": null, "raman_active": true, "kinetic_energy": "Ba 98%"}, {"frequency_cm-1": 83, "symmetry": "E (⊥ c)", "relative_intensity": 4, "raman_active": true, "kinetic_energy": "Ba 84%, S 16%"}, {"frequency_cm-1": 100, "symmetry": "E (⊥ c)", "relative_intensity": 100, "raman_active": true, "kinetic_energy": "S 56%, Ba 44%"}, {"frequency_cm-1": 122, "symmetry": "B2 (∥ c)", "relative_intensity": 88, "raman_active": true, "kinetic_energy": "S 59%, Ba 41%", "motion": "shifts S₃ groups"}, {"frequency_cm-1": 156, "symmetry": "E (⊥ c)", "relative_intensity": 67, "raman_active": true, "kinetic_energy": "S 94%", "motion": "turns S₃ groups"}, {"frequency_cm-1": 167, "symmetry": "E (⊥ c)", "relative_intensity": 29, "raman_active": true, "kinetic_energy": "S 95%", "motion": "turns S₃ groups"}, {"frequency_cm-1": 208, "symmetry": "E (⊥ c)", "relative_intensity": 47, "raman_active": true, "kinetic_energy": "S 98%", "motion": "turns S₃ groups"}, {"frequency_cm-1": 234, "symmetry": "B2 (∥ c)", "relative_intensity": 31, "raman_active": true, "kinetic_energy": "S 99%", "motion": "bends S₃ groups"}, {"frequency_cm-1": 453, "symmetry": "B2 (∥ c)", "relative_intensity": 38, "raman_active": true, "kinetic_energy": "S 100%", "motion": "stretches S–S symmetrically"}, {"frequency_cm-1": 468, "symmetry": "E (⊥ c)", "relative_intensity": 80, "raman_active": true, "kinetic_energy": "S 100%", "motion": "stretches S–S antisymmetrically"}], "all_absorbing_lines_cm-1": [83, 100, 122, 156, 167, 208, 234, 453, 468], "their_relative_intensities": [4, 100, 88, 67, 29, 47, 31, 38, 80]}, "structure": {"cell": {"a": 6.874, "c": 4.16}, "sites": [["Ba", "2a", 0, 0, 0], ["S", "2c", 0, 0.5, 0.207], ["S", "4e", 0.1798, 0.6798, 0.4774]], "relaxed_in": "r²SCAN+rVV10", "starting_structure": "a calculated one from the Materials Project"}, "ground_state": {"method": "r²SCAN+rVV10", "program": "dft", "energy_above_hull_meV_per_atom": 0, "magnetic_order": "none"}, "notes_on_the_results": {"notes": ["The second strongest line, at 122 cm⁻¹, is 88% as strong as the strongest, so a small error could make them change places.", "The Born charges, as means over directions and each element's atoms, are 2.95 for Ba and −0.98 for S.", "The remaining notes are on the crystal's structure and ground state.", "Learned potentials relaxed some other structures of this formula and put them higher, and DFT didn't calculate them, so one may still be lower."]}, "run_times": {"this_property": ["r²SCAN+rVV10 finite-difference Γ-point phonons with their ground state (8 atoms, 72 k-points): 2.1 min on 16 vCPUs (AMD EPYC).", "r²SCAN DFPT permittivity and Born charges with their ground state (8 atoms, 72 k-points, 288-point k-mesh for the field's response in a reduced basis): 64 s on 4 vCPUs (AMD EPYC).", "Together these used 38 vCPU-minutes."]}}